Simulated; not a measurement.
{"formula": "Sc3Fe", "space_group": "Cmcm", "property": "electric field gradients and quadrupole couplings", "method": {"name": "r²SCAN", "program": "dft", "known_error": "In our tests on 74 crystals, none a known magnet or with a U, 83 quadrupole couplings lay typically 10% from the measured ones, but small ones can be far off, and in four salts with nearly degenerate d orbitals Fe's Mössbauer splittings were mostly 1.6 to 3 times too large."}, "notes": ["The gradients are for atoms at rest. Vzz is the tensor's principal value of largest size. A coupling is the size of eQVzz/h, for the isotope's tabulated quadrupole moment Q (Stone, IAEA, INDC(NDS)-0833, 2021). A site's number counts its element's sites in the structure's order.", "The gradients are those of the magnetic state, whose order, uneven filling of the orbitals or slight distortion can give a site a gradient or an asymmetry that the structure's symmetry forbids. Where it makes a site's atoms differ, the largest is given. An NQR line leaves out the hyperfine field of that order, which would split it.", "The remaining notes are on the crystal's structure and ground state.", "r²SCAN puts the magnetic metals Cr, Fe and Co too low in energy beside many of their compounds, so one that has been made can seem unstable, most of all where that element is among its competing phases.", "r²SCAN can give a metal moments that are too large, or that the real one lacks, and can choose the wrong order."], "caution": "Some of these results are doubtful; see the notes after them.", "values": {"sites": {"Sc1": {"Vzz_1e21_V_per_m2": 1.85, "asymmetry": 0.44, "Vzz_axis": "along c", "isotope": "45Sc", "quadrupole_coupling_size_MHz": 9.86, "highest_NQR_line_MHz": 2.07}, "Sc2": {"Vzz_1e21_V_per_m2": 0.86, "asymmetry": 0.36, "Vzz_axis": "at 87° to its shortest bond (to Fe)", "isotope": "45Sc", "quadrupole_coupling_size_MHz": 4.59, "highest_NQR_line_MHz": 0.97}, "Fe": {"Vzz_1e21_V_per_m2": -1.17, "asymmetry": 0.43}}}, "structure": {"cell": {"a": 3.487, "b": 11.304, "c": 8.444}, "sites": [["Sc", "4c", 0, 0.0673, 0.25], ["Sc", "8f", 0, 0.3581, 0.0613], ["Fe", "4c", 0, 0.7416, 0.25]], "relaxed_in": "r²SCAN", "starting_structure": "a calculated one from the Alexandria database"}, "ground_state": {"method": "r²SCAN", "program": "dft", "energy_above_hull_meV_per_atom": 80, "magnetic_order": "antiferromagnetic"}, "notes_on_the_results": {"notes": ["At Fe, a coarser mesh of k-points may change the gradient by up to a quarter, or by 0.04 × 10²¹ V/m² where it is small.", "The remaining notes are on the crystal's structure and ground state.", "Against the structure on which the magnetic orders were first compared, the lowest one's relaxation strains the crystal by up to 3.0%."]}, "run_times": {"this_property": ["r²SCAN single point with electric field gradients, 2 runs (8 atoms, spin-polarised): 92 s (1,080 k-points) and 3.0 min (2,430 k-points) on 16 vCPUs (AMD EPYC)."]}}